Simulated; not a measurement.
{"formula": "Sr3TeO6", "space_group": "P-1", "property": "effective masses", "method": {"name": "r²SCAN without spin–orbit coupling or phonons, as the bare bands' conductivity masses, averaged over each edge's carriers at 300 K", "program": "The DFT code and BoltzTraP2 26.3.1", "known_error": "We have no test on bands as narrow as its holes', whose masses depend strongly on the functional, and whose real carriers often hop as small polarons, while in our tests the electrons' masses of 12 semiconductors were 8% off HSE06's."}, "notes": ["A carrier's mass is the harmonic mean over directions.", "The distance to the next band is the least at one k-point, among the states within 0.1 eV of the edge.", "A density-of-states mass gives the effective density of states at 300 K, and can lie under the conductivity mass where a band isn't parabolic.", "The remaining notes are on the crystal's structure and ground state.", "The gap in r²SCAN is typically 20 to 30% too narrow, by our tests."], "caution": "Some of these results are doubtful; see the notes after them.", "structure": {"cell": {"a": 11.736, "b": 11.768, "c": 11.78, "alpha": 119.79, "beta": 119.68, "gamma": 90.3}, "sites": [["Sr", "2i", 0.0797, 0.3708, 0.2419], ["Sr", "2i", 0.1146, 0.3697, 0.7267], ["Sr", "2i", 0.1293, 0.9242, 0.2856], ["Sr", "2i", 0.138, 0.8669, 0.7239], ["Sr", "2i", 0.2144, 0.2685, 0.9973], ["Sr", "2i", 0.2746, 0.7337, 0.4662], ["Sr", "2i", 0.2763, 0.7787, 0.0563], ["Sr", "2i", 0.2774, 0.2802, 0.4982], ["Sr", "2i", 0.352, 0.1179, 0.7404], ["Sr", "2i", 0.3616, 0.1278, 0.2047], ["Sr", "2i", 0.3759, 0.6495, 0.7668], ["Sr", "2i", 0.3835, 0.609, 0.2235], ["Te", "1a", 0, 0, 0], ["Te", "1b", 0, 0, 0.5], ["Te", "1c", 0, 0.5, 0], ["Te", "1d", 0.5, 0, 0], ["Te", "1e", 0.5, 0.5, 0], ["Te", "1f", 0.5, 0, 0.5], ["Te", "1g", 0, 0.5, 0.5], ["Te", "1h", 0.5, 0.5, 0.5], ["O", "2i", 0.0075, 0.6795, 0.1504], ["O", "2i", 0.0816, 0.3575, 0.4569], ["O", "2i", 0.0904, 0.8693, 0.0233], ["O", "2i", 0.1026, 0.0408, 0.9301], ["O", "2i", 0.1103, 0.6082, 0.4826], ["O", "2i", 0.1125, 0.1304, 0.5087], ["O", "2i", 0.1138, 0.5762, 0.9628], ["O", "2i", 0.1153, 0.1014, 0.725], ["O", "2i", 0.1259, 0.8912, 0.4971], ["O", "2i", 0.1391, 0.6008, 0.7291], ["O", "2i", 0.1482, 0.1467, 0.2162], ["O", "2i", 0.1655, 0.5056, 0.1722], ["O", "2i", 0.3276, 0.4888, 0.4823], ["O", "2i", 0.3353, 0.8318, 0.3369], ["O", "2i", 0.3392, 0.3964, 0.958], ["O", "2i", 0.3561, 0.8995, 0.9817], ["O", "2i", 0.3789, 0.108, 0.5235], ["O", "2i", 0.3931, 0.8769, 0.7666], ["O", "2i", 0.3951, 0.4424, 0.7816], ["O", "2i", 0.3998, 0.129, 0.9891], ["O", "2i", 0.4078, 0.3796, 0.2699], ["O", "2i", 0.443, 0.6615, 0.0608], ["O", "2i", 0.4803, 0.0087, 0.332], ["O", "2i", 0.4982, 0.6653, 0.4975]], "relaxed_in": "r²SCAN", "starting_structure": "a measured one from the Crystallography Open Database"}, "values": {"electron_mass_mₑ": 0.54, "electron_masses_by_direction_mₑ": {"at 15° from the normal to the ab plane": 0.52, "at 22° from [1−10]": 0.54, "at 26° from [110]": 0.55}, "electron_density_of_states_mass_mₑ": 0.52, "effective_density_of_conduction_states_at_300_K_per_cm3": 9.3e+18, "conduction_bottom_at": "Γ", "distance_to_the_next_conduction_band_eV": 0.52, "hole_mass_mₑ": 22, "hole_masses_by_direction_mₑ": {"at 20° from a": 16, "at 21° from b": 24, "at 7° from the normal to the ab plane": 29}, "hole_density_of_states_mass_mₑ": 13, "effective_density_of_valence_states_at_300_K_per_cm3": 1.2e+21, "valence_top_at": "Γ", "distance_to_the_next_valence_band_eV": 0.0}, "ground_state": {"method": "r²SCAN", "program": "dft", "energy_above_hull_meV_per_atom": 0, "magnetic_order": "none"}, "notes_on_the_results": {"notes": ["A check of the slopes at some points suggests that the interpolation makes the holes about 8% too heavy."]}, "run_times": {"this_property": ["r²SCAN single point with band energies, 5 runs (80 atoms, 12 k-points): from 48 s (bands at 26 k-points) to 7.4 min (bands at 320 k-points) on 16 vCPUs (AMD EPYC), summing to 23 min.", "BoltzTraP2, band interpolation and Boltzmann transport (80 atoms, 21 bands, 392 irreducible k-points): 5 s on 4 vCPUs (Intel Xeon).", "Together these used 6.1 vCPU-hours."]}}